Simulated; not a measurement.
{"formula": "Ba2YCu3O7", "space_group": "Pmmm", "property": "the optical frequencies, with the atoms that move in each", "method": {"name": "lattice dynamics at Γ, starting from the crystal as relaxed in MS2", "program": "VASP 6.6.1", "run_in": "MS2", "as_run": ["VASP calculated the vibrations at Γ from displacements in MS2, for the relaxed crystal, in its magnetic order."], "in_general": "The harmonic frequencies at the zone centre of the primitive cell are calculated in the ground state's own method and magnetic order, for a metal or an insulator. They leave out the longitudinal shift, anharmonicity and the rest of the zone, so they can't show that a crystal is stable. Against 15 or more crystals' measurements, r²SCAN's and HSE06's highest frequency was typically 2 or 3% off, more if soft. Our DFT code gives the force constants, or VASP the forces on displaced atoms, from which our own scripts take them. The scripts impose the crystal's symmetry and the acoustic sum rule, and find the modes.", "caveats": ["The ground state's runs didn't search the filling of the open d or f shell, so a state of lower energy, perhaps with a gap, may have been missed."]}, "notes": ["VASP calculated the vibrations at Γ from displacements in MS2, for the relaxed crystal, in its magnetic order."], "values": {"lowest_optical_vibration_at_Γ_in_cm⁻¹": 60, "highest_vibration_at_Γ_without_the_longitudinal_shift_in_cm⁻¹": 586}, "structure": {"cell": {"a": 3.822, "b": 3.867, "c": 11.622}, "sites": [["Ba", "2q", 0, 0, 0.3173], ["Y", "1a", 0, 0, 0], ["Cu", "1h", 0.5, 0.5, 0.5], ["Cu", "2t", 0.5, 0.5, 0.1443], ["O", "1d", 0.5, 0, 0.5], ["O", "2r", 0, 0.5, 0.1224], ["O", "2s", 0.5, 0, 0.1224], ["O", "2t", 0.5, 0.5, 0.3413]], "relaxed_in": "MS2", "starting_structure": "a measured one from the Crystallography Open Database"}, "notes_on_the_results": {"notes": ["Optical vibrations at Γ in cm⁻¹, each with the element that has the largest share of its kinetic energy: 60 (83% Ba), 75 (31% Y), 77 (86% Ba), 77 (30% Y), 96 (92% O), 106 (56% Cu), 115 (75% Ba), 134 (66% Cu), 136 (68% Cu), 138 (75% Cu), 140 (60% Cu), 142 (34% Cu), 148 (52% Cu), 171 (54% Y), 176 (54% Y), 180 (65% Y), 200 (93% O), 202 (100% O), 232 (83% O), 274 (77% O), 294 (98% O), 307 (80% O), 330 (82% O), 335 (100% O), 344 (84% O), 354 (76% O), 355 (86% O), 371 (89% O), 407 (99% O), 461 (92% O), 486 (100% O), 543 (88% O), 550 (89% O), 566 (71% O), 579 (87% O), 586 (87% O).", "Each element's frequency in cm⁻¹, if one of its atoms moved in every primitive cell, all in step, with the other atoms held, as a root mean square over sites and directions: Ba 99, Y 157, Cu 238 and O 375. That leaves out the forces between an atom and its own copies, the nearest 3.8 Å away, so an atom that moved alone could be far faster. The root mean square of all the frequencies at Γ, with the three acoustic ones as zero, is 304 cm⁻¹."]}, "run_times": {"this_calculation": ["VASP, MS2 forces in one displaced cell for Γ phonons, 32 runs (26 atoms, 243 k-points, spin-polarised): 36 min to 2.9 h each on 16 vCPUs, summing to 46 h."]}}